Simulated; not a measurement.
{"material": "amorphous Mg₀.₉Hf₀.₁O₀.₈N₀.₂ on 4H-SiC", "family": "amorphous insulators on GaN and silicon carbide", "design": {"channel": "4H-SiC", "host": "Mg", "guest": "Hf", "share": 0.1, "nitrogen": 0.2}, "what": "one cell of amorphous Mg₀.₉Hf₀.₁O₀.₈N₀.₂", "formula": "Hf6Mg54N12O48", "method": "Quenched from the melt with the learned potential PET-MAD, which also gave the vibrations, and relaxed with its cell in r²SCAN (our DFT code). The gap with vibrations is from one snapshot, so its difference from the gap at rest is noisy. A gap is at Γ. It passes over one filled level for every 20 anions, and up to as many empty ones that are spread over fewer than ten atoms. The optical permittivity is from r²SCAN in VASP.", "check_against_measurements": {"summary": "Barriers for holes were compared with 18 photoemission values from three groups, mostly of simple oxides on GaN. A change of insulator within one group's values was 0.63 eV off, against 1.03 eV for predicting no change, but among the metal oxides alone it was hardly better than predicting no change. Barriers for electrons failed the same check (1.6 eV off, no better than no change), and oxynitrides, the interface's own dipole and the other properties are unchecked.", "properties": {"barrier for holes": {"bar": "missed, with an error in a change of 0.63 eV, where 0.5 was allowed and predicting no change gives 1.03", "least_change_taken_as_resolved": "0.65 eV"}}, "failed": {"barrier for electrons": "an error in a change of 1.63 eV, against a bar of 0.50 and 1.60 for predicting no change"}}, "known_limit": "Against 12 measured cases on GaN and SiC, ten of this method's conduction edges were within about 0.8 eV, as often high as low. MgO's was about 3 eV too low, and that of an oxide of Al and Ti 1.5 eV too high. So a change in the barrier for electrons between insulators was no better than predicting none.", "caveats": ["By our own rule, a cell is partly crystallised if its cations' strongest Bragg peak is over half a perfect crystal's. Glassy ones have 0.15 to 0.4 of it, and some lie between.", "The hybrid's gaps of these glasses can miss those of real films by about 2 eV either way. Silica's is 9.9 eV against a measured 8.9 (Afanas'ev and Stesmans, 2000), and MgO's barriers on GaN are 2.3 eV for holes and 0.1 for electrons, against a measured 1.2 and 2.8 (Supardan and colleagues, 2019)."], "quench_ps": 14.1, "partly_crystallised": true, "density_g_cm3": 4.017, "optical_permittivity_zz": 3.679, "gap_ev": {"r2scan": 2.707, "hse06": 3.427, "dielectric_dependent_pbe0": 4.324, "dielectric_dependent_pbe0_with_vibrations": 4.129}, "cations": {"Hf": {"anions_around": 5.833, "median_bond_angstrom": 2.141}, "Mg": {"anions_around": 4.667, "median_bond_angstrom": 2.058}}, "largest_force_left_ev_angstrom": 0.027, "structure_from_learned_potential": {"lattice_angstrom": [[11.21, 0.0, 0.0], [0.0, 11.21, 0.0], [0.0, 0.0, 11.21]], "sites_fractional": [["O", 0.708, 0.6448, 0.6314], ["Mg", 0.8811, 0.2088, 0.4878], ["O", 0.3895, 0.9068, 0.207], ["O", 0.1947, 0.5706, 0.8589], ["Mg", 0.1745, 0.647, 0.6839], ["O", 0.5261, 0.5304, 0.8758], ["Mg", 0.1457, 0.1627, 0.1269], ["O", 0.3388, 0.5984, 0.3694], ["Hf", 0.3344, 0.3439, 0.258], ["N", 0.1613, 0.8099, 0.4002], ["O", 0.3729, 0.7359, 0.9344], ["O", 0.0123, 0.7974, 0.9521], ["Mg", 0.5471, 0.8996, 0.5533], ["O", 0.4168, 0.1776, 0.2339], ["Mg", 0.13, 0.1907, 0.3649], ["O", 0.4896, 0.1571, 0.5524], ["Mg", 0.6976, 0.7663, 0.7651], ["Hf", 0.2146, 0.2833, 0.5844], ["Mg", 0.8208, 0.8298, 0.244], ["Mg", 0.3474, 0.7491, 0.4727], ["Mg", 0.0155, 0.7185, 0.474], ["Mg", 0.8491, 0.9415, 0.5548], ["Mg", 0.7019, 0.4594, 0.8905], ["Mg", 0.7156, 0.7001, 0.4636], ["Mg", 0.3637, 0.7605, 0.1068], ["Mg", 0.5358, 0.8262, 0.2731], ["Mg", 0.3385, 0.5055, 0.5291], ["O", 0.0457, 0.2777, 0.4885], ["Hf", 0.8211, 0.2911, 0.0783], ["O", 0.1966, 0.7554, 0.1411], ["O", 0.6438, 0.8187, 0.9373], ["Mg", 0.5775, 0.2031, 0.147], ["N", 0.6499, 0.3344, 0.0319], ["N", 0.8604, 0.4219, 0.1938], ["Mg", 0.1857, 0.6502, 0.2988], ["O", 0.3154, 0.3489, 0.7249], ["Mg", 0.4871, 0.4121, 0.0092], ["Mg", 0.3653, 0.8256, 0.7282], ["N", 0.3293, 0.3298, 0.4487], ["O", 0.8929, 0.0603, 0.389], ["Mg", 0.5472, 0.9505, 0.8468], ["O", 0.5448, 0.8198, 0.7094], ["Mg", 0.0152, 0.4552, 0.5138], ["Mg", 0.5304, 0.6473, 0.6217], ["N", 0.888, 0.3651, 0.9162], ["O", 0.5484, 0.0722, 0.0248], ["O", 0.8026, 0.6178, 0.882], ["N", 0.7439, 0.1897, 0.2223], ["O", 0.0278, 0.5645, 0.365], ["O", 0.1642, 0.4695, 0.6033], ["O", 0.8621, 0.7905, 0.4142], ["Mg", 0.8265, 0.7785, 0.9694], ["Mg", 0.3727, 0.0668, 0.6455], ["O", 0.5456, 0.7602, 0.4423], ["Mg", 0.8706, 0.6091, 0.7093], ["O", 0.9638, 0.909, 0.1877], ["O", 0.7361, 0.54, 0.3902], ["Mg", 0.2175, 0.9006, 0.2456], ["N", 0.3513, 0.6557, 0.644], ["Mg", 0.3833, 0.1369, 0.4098], ["Mg", 0.2057, 0.4762, 0.0323], ["Mg", 0.6629, 0.1432, 0.6178], ["Mg", 0.1805, 0.7349, 0.9303], ["N", 0.712, 0.2848, 0.4755], ["Mg", 0.0179, 0.9379, 0.3616], ["Mg", 0.8197, 0.0171, 0.8147], ["Hf", 0.2974, 0.213, 0.8735], ["O", 0.9742, 0.1597, 0.0708], ["O", 0.8348, 0.8663, 0.7255], ["N", 0.879, 0.4515, 0.6284], ["O", 0.8186, 0.9644, 0.9856], ["O", 0.6546, 0.0754, 0.7864], ["O", 0.1284, 0.051, 0.2664], ["O", 0.8572, 0.1459, 0.6566], ["Mg", 0.0117, 0.8467, 0.7395], ["O", 0.367, 0.9138, 0.5556], ["Mg", 0.0245, 0.7407, 0.1188], ["Mg", 0.0361, 0.1068, 0.682], ["Mg", 0.0281, 0.2265, 0.9138], ["Mg", 0.4702, 0.5578, 0.2523], ["O", 0.2319, 0.1127, 0.492], ["N", 0.3639, 0.4678, 0.125], ["O", 0.8521, 0.6918, 0.1381], ["Hf", 0.7137, 0.3638, 0.3144], ["Mg", 0.9063, 0.082, 0.2126], ["N", 0.1633, 0.3082, 0.2295], ["Mg", 0.1466, 0.4211, 0.7832], ["O", 0.5194, 0.6947, 0.1565], ["Mg", 0.3906, 0.0484, 0.1013], ["O", 0.6764, 0.9231, 0.2391], ["O", 0.0166, 0.0393, 0.8421], ["O", 0.5244, 0.4662, 0.5857], ["Mg", 0.6105, 0.2024, 0.8968], ["Mg", 0.7102, 0.464, 0.5637], ["O", 0.5378, 0.3936, 0.3043], ["Mg", 0.1931, 0.9398, 0.5277], ["O", 0.3868, 0.9936, 0.8021], ["N", 0.2441, 0.0862, 0.9971], ["Mg", 0.5431, 0.6845, 0.9793], ["O", 0.6843, 0.9945, 0.515], ["Mg", 0.7132, 0.0619, 0.3557], ["Mg", 0.04, 0.4332, 0.2287], ["Mg", 0.9072, 0.5348, 0.0205], ["Mg", 0.6687, 0.9552, 0.0646], ["Mg", 0.5174, 0.3239, 0.4818], ["Mg", 0.9877, 0.9731, 0.0066], ["O", 0.1764, 0.3281, 0.9366], ["Mg", 0.4969, 0.3848, 0.7439], ["O", 0.0281, 0.9572, 0.5829], ["Mg", 0.3671, 0.5971, 0.8241], ["Hf", 0.8623, 0.3186, 0.7378], ["O", 0.065, 0.5557, 0.101], ["O", 0.0471, 0.2785, 0.7386], ["O", 0.1881, 0.8279, 0.7734], ["Mg", 0.8634, 0.5827, 0.2792], ["O", 0.0118, 0.6899, 0.6457], ["O", 0.2239, 0.1324, 0.7194], ["O", 0.673, 0.3336, 0.7597], ["O", 0.4567, 0.2814, 0.8915], ["Mg", 0.209, 0.9867, 0.8458]]}, "structure_after_r2scan": {"lattice_angstrom": [[11.655, 0.057, 0.061], [0.057, 10.853, 0.029], [0.061, 0.029, 10.849]], "sites_fractional": [["O", 0.6973, 0.6457, 0.6348], ["Mg", 0.8834, 0.2135, 0.4754], ["O", 0.3929, 0.9438, 0.2577], ["O", 0.1938, 0.5699, 0.8628], ["Mg", 0.1779, 0.6468, 0.6868], ["O", 0.53, 0.5443, 0.8677], ["Mg", 0.1522, 0.1729, 0.1132], ["O", 0.3428, 0.5841, 0.361], ["Hf", 0.3399, 0.3735, 0.2548], ["N", 0.1659, 0.8037, 0.4071], ["O", 0.3707, 0.7415, 0.9386], ["O", 0.0191, 0.8006, 0.9508], ["Mg", 0.5348, 0.9113, 0.5515], ["O", 0.412, 0.1984, 0.2145], ["Mg", 0.1528, 0.2021, 0.3534], ["O", 0.4975, 0.1168, 0.5138], ["Mg", 0.6931, 0.7743, 0.7679], ["Hf", 0.213, 0.279, 0.5802], ["Mg", 0.8272, 0.8311, 0.2491], ["Mg", 0.3454, 0.7446, 0.4754], ["Mg", 0.017, 0.7221, 0.4769], ["Mg", 0.8544, 0.9376, 0.553], ["Mg", 0.7011, 0.4738, 0.8885], ["Mg", 0.704, 0.7163, 0.4682], ["Mg", 0.3546, 0.6659, 0.1181], ["Mg", 0.5298, 0.837, 0.2693], ["Mg", 0.3425, 0.4963, 0.5393], ["O", 0.0492, 0.2711, 0.4795], ["Hf", 0.8194, 0.2932, 0.0775], ["O", 0.2023, 0.7445, 0.144], ["O", 0.6481, 0.8307, 0.9428], ["Mg", 0.5713, 0.2102, 0.1417], ["N", 0.6531, 0.3486, 0.0339], ["N", 0.8586, 0.4152, 0.2103], ["Mg", 0.1835, 0.6415, 0.3109], ["O", 0.3219, 0.3372, 0.7192], ["Mg", 0.4938, 0.4254, 0.0108], ["Mg", 0.3659, 0.8254, 0.7387], ["N", 0.3272, 0.3262, 0.4488], ["O", 0.8859, 0.0532, 0.3874], ["Mg", 0.5486, 0.9679, 0.8515], ["O", 0.5395, 0.8276, 0.7177], ["Mg", 0.0196, 0.4548, 0.5209], ["Mg", 0.5252, 0.6474, 0.6358], ["N", 0.8838, 0.3704, 0.9135], ["O", 0.5457, 0.0703, 0.0234], ["O", 0.8027, 0.6255, 0.8786], ["N", 0.7341, 0.1786, 0.2118], ["O", 0.027, 0.5639, 0.3682], ["O", 0.1659, 0.4685, 0.6047], ["O", 0.8596, 0.7665, 0.4162], ["Mg", 0.827, 0.7842, 0.9708], ["Mg", 0.3647, 0.0728, 0.6217], ["O", 0.5336, 0.7501, 0.4387], ["Mg", 0.8644, 0.6193, 0.6997], ["O", 0.9701, 0.9068, 0.1945], ["O", 0.7027, 0.5509, 0.3778], ["Mg", 0.2279, 0.896, 0.2464], ["N", 0.352, 0.6492, 0.6521], ["Mg", 0.381, 0.0946, 0.3702], ["Mg", 0.1924, 0.4547, 0.0397], ["Mg", 0.6722, 0.1321, 0.6119], ["Mg", 0.1877, 0.7394, 0.9405], ["N", 0.7059, 0.2706, 0.4699], ["Mg", 0.0339, 0.955, 0.3636], ["Mg", 0.8251, 0.0203, 0.818], ["Hf", 0.3167, 0.1954, 0.8662], ["O", 0.9766, 0.1651, 0.0748], ["O", 0.8396, 0.8592, 0.7336], ["N", 0.8694, 0.454, 0.61], ["O", 0.8257, 0.9724, 0.9987], ["O", 0.6669, 0.0817, 0.7892], ["O", 0.1417, 0.0551, 0.2593], ["O", 0.8581, 0.1437, 0.6505], ["Mg", 0.0111, 0.8397, 0.7522], ["O", 0.3611, 0.9036, 0.5655], ["Mg", 0.0276, 0.7353, 0.1238], ["Mg", 0.0308, 0.1104, 0.671], ["Mg", 0.0244, 0.2304, 0.9085], ["Mg", 0.5235, 0.5822, 0.3197], ["O", 0.2413, 0.1036, 0.484], ["N", 0.3548, 0.4828, 0.0977], ["O", 0.8563, 0.6906, 0.1383], ["Hf", 0.7049, 0.361, 0.3093], ["Mg", 0.8924, 0.0767, 0.2067], ["N", 0.1747, 0.3301, 0.2164], ["Mg", 0.1509, 0.4158, 0.7869], ["O", 0.515, 0.6924, 0.1656], ["Mg", 0.3914, 0.0482, 0.1032], ["O", 0.679, 0.9144, 0.2454], ["O", 0.0115, 0.0419, 0.8407], ["O", 0.5204, 0.4592, 0.576], ["Mg", 0.6157, 0.2165, 0.8923], ["Mg", 0.6968, 0.4589, 0.5687], ["O", 0.5336, 0.3923, 0.2994], ["Mg", 0.1924, 0.9297, 0.5449], ["O", 0.4047, 0.041, 0.7919], ["N", 0.2511, 0.0711, 0.9959], ["Mg", 0.5366, 0.7064, 0.9813], ["O", 0.6913, 0.9677, 0.5208], ["Mg", 0.7075, 0.0607, 0.3618], ["Mg", 0.0326, 0.433, 0.2317], ["Mg", 0.9061, 0.542, 0.0161], ["Mg", 0.6754, 0.9684, 0.0707], ["Mg", 0.5073, 0.3027, 0.471], ["Mg", 0.9908, 0.9745, 0.0143], ["O", 0.1757, 0.3074, 0.9332], ["Mg", 0.4989, 0.3912, 0.7443], ["O", 0.0258, 0.9532, 0.5753], ["Mg", 0.3612, 0.59, 0.8387], ["Hf", 0.8602, 0.3225, 0.7313], ["O", 0.0565, 0.5513, 0.095], ["O", 0.0383, 0.2866, 0.731], ["O", 0.19, 0.8347, 0.7676], ["Mg", 0.8574, 0.5867, 0.2976], ["O", 0.0157, 0.6834, 0.6522], ["O", 0.2108, 0.1246, 0.7139], ["O", 0.6747, 0.3467, 0.7519], ["O", 0.4614, 0.2882, 0.8953], ["Mg", 0.1825, 0.9943, 0.8447]]}, "run_times": ["r²SCAN and HSE06 on the channel's crystal in our DFT code (8 atoms): 8 s on 16 vCPUs (Intel Xeon).", "melt, quench and vibrations of the glass with PET-MAD, 6 runs (120 atoms): 2,553 to 2,825 s each on 4 vCPUs (AMD EPYC).", "r²SCAN relaxation of the glass in our DFT code, 6 runs (120 atoms): 159 to 443 s each on 16 vCPUs (AMD EPYC, Intel Xeon).", "levels of the glass in our DFT code, once with HSE06 and twice with dielectric-dependent PBE0, 6 runs (120 atoms): 344 to 955 s each on 16 vCPUs (AMD EPYC, Intel Xeon).", "melt and quench of the insulator on the channel with PET-MAD, 10 runs (299 atoms): 1,474 to 18,389 s each on 16 vCPUs (AMD EPYC).", "r²SCAN relaxation of the stack in our DFT code, 10 runs (395 atoms): 180 to 540 s each on 16 vCPUs (AMD EPYC, Intel Xeon)."]}